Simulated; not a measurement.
{"formula": "Rb2NaGaI4", "space_group": "P2/m", "property": "orbital make-up of the electronic states", "method": {"name": "r²SCAN+rVV10, with Löwdin's projections of the states", "program": "our DFT code", "known_error": "In our tests on 61 crystals, our DFT code and VASP agreed within 0.05 eV on a centre and 1 point on a share nine times in ten, but another choice of orbitals often changes a share by 10 to 60% of itself, and typically moves a centre by 0.1 eV, or by 0.3 for an early metal's d and 0.7 for a metal's p."}, "notes": ["Our DFT code projects the states on free atoms' orbitals, made orthogonal by Löwdin's method, and our own script averages over energy, so counts and shares are approximate.", "A shell's centre is the mean energy of the middle 80% of its filled states, over all its element's atoms, and its marks are the means around their 10% and 90% points. Its count includes its share of the bonds, so a formally empty shell has one too.", "Energies are from the valence-band top, and states are counted down to −17 eV. A shell may have gaps between its marks, so its centre is a mean and needn't be a level. Weight in a distant band can pull a mark far out, and the centre too.", "The shares of the highest filled and the lowest empty state are means over any states that are degenerate with them. Those within 0.3 eV can differ, since a flatter band nearby can outweigh that state.", "The rest of the states lies in shells that aren't named, such as most elements' outer s, or in no orbital, as between the atoms. Most metals' empty p shells aren't projected on, so their neighbours' counts and shares take in part of that weight.", "These states are calculated without spin–orbit coupling, which would split I 5p and Rb 4p.", "The remaining notes are on the crystal's structure and ground state.", "The gap of a halide in r²SCAN+rVV10 is typically 25 to 35% too narrow, by our tests."], "structure": {"cell": {"a": 8.399, "b": 4.827, "c": 8.531, "beta": 108.97}, "sites": [["Rb", "1a", 0, 0, 0], ["Rb", "1e", 0.5, 0.5, 0], ["Na", "1f", 0, 0.5, 0.5], ["Ga", "1g", 0.5, 0, 0.5], ["I", "2m", 0.2351, 0, 0.7166], ["I", "2n", 0.2563, 0.5, 0.2815]], "relaxed_in": "r²SCAN+rVV10", "starting_structure": "a calculated one from the Alexandria database"}, "values": {"filled_shells": {"Rb 4p": {"electrons_per_atom": 6.0, "centre_eV": -10.37, "lower_mark_eV": -10.6, "upper_mark_eV": -10.2}, "Ga 4s": {"electrons_per_atom": 2.0, "centre_eV": -3.1, "lower_mark_eV": -4.4, "upper_mark_eV": -0.1}, "Ga 4p": {"electrons_per_atom": 1.0, "centre_eV": null, "lower_mark_eV": null, "upper_mark_eV": -1.5}, "I 5p": {"electrons_per_atom": 5.6, "centre_eV": -1.53, "lower_mark_eV": -2.5, "upper_mark_eV": -0.9}}, "shares_within_0.3_eV_of_the_valence_band_top_percent": {"I 5p": 64, "Ga 4s": 32, "the rest": 3}, "shares_within_0.3_eV_of_the_conduction_band_bottom_percent": {"Ga 4p": 69, "I 5p": 6, "the rest": 24}, "shares_of_the_highest_filled_state_percent": {"I 5p": 66, "Ga 4s": 32, "the rest": 2}, "shares_of_the_lowest_empty_state_percent": {"Ga 4p": 66, "I 5p": 5, "the rest": 29}}, "ground_state": {"method": "r²SCAN+rVV10", "program": "our DFT code", "energy_above_hull_meV_per_atom": 74, "magnetic_order": "none"}, "notes_on_the_results": {"notes": ["Part of Ga 4p lies far down, among the s bands, which pull its lower mark down to −11.8 eV, and can pull its centre too, which comes out at −3.18 eV, so neither is given as a value.", "The highest energy at which Rb 4p holds most of the states is −10.12 eV, and the next band begins 5.60 eV above that."]}, "run_times": {"this_property": ["Our DFT code, r²SCAN+rVV10 single point with density of states (8 atoms, 60 k-points, 588-point k-mesh for the density of states): 15 s on 16 vCPUs (AMD EPYC)."]}}